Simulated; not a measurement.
{"defect": "C in place of Si (an antisite)", "passivant": "H", "place": "3.2 Å into the 4H-SiC from interface 1, the Si face, (0001), of 4H-SiC under nitrided SiO₂", "stack": "nitrided SiO₂ on the polar faces of 4H-SiC", "series": ["H beside an impurity on one Si site of 4H-SiC (at Si136) in a stack of nitrided SiO₂ on the polar faces of 4H-SiC, by the impurity", "H beside C on the Si site of 4H-SiC in a stack of nitrided SiO₂ on the polar faces of 4H-SiC, by its depth at interface 1, the Si face, (0001), of 4H-SiC under nitrided SiO₂"], "model": "The clean cell has 283 atoms and is 11.1 × 11.1 Å in the plane. It repeats 15 Å of 4H-SiC and 12 Å of amorphous SiO₂, with no vacuum. In the plane the 4H-SiC has r²SCAN's lattice constant (a = 3.078 Å). The film is one small, fully bonded network of about 2.3 g/cm³, which stands in for the glass. It has five N atoms near interface 1, but its band edges and permittivity are taken as the pure oxide's. Interface 1 has six Si–O and five Si–N bonds to the film, with one C adatom on three Si. Interface 2 has three C–Si and three C–O bonds to the film, with eight threefold N atoms in place of C. The cell is one of 48 networks that were annealed by switching bonds under a model of springs, with three H atoms on chosen sorts of site. The learned potential PET-MAD relaxed the lowest, and r²SCAN chose among eight for a low energy, a clean gap, a small field in the channel and a usual density. The cell was aged until 47 anneals and pushes with PET-MAD proposed nothing that r²SCAN put 0.01 eV lower. r²SCAN then relaxed its atoms and its period. A real interface has many local structures, and this is only one.", "method": "Plane-wave PAW DFT in our DFT code, with waves that fade out about a cutoff of 510 eV and end at 561, the one k-point (¼, ¼, ¼) and 0.01 eV of Gaussian smearing. The meta-GGA r²SCAN and the screened hybrid HSE06 each relaxed all the atoms, at a fixed lattice. The learned potential PET-MAD, which knows no charge, relaxed 50 starts of the bare defect and 72 with the passivant, and proposed their forms. Rough neutral single points, and then the relaxed states' orbitals, suggested which charges could be stable with the Fermi level between about -0.2 and 3.4 eV on HSE06's scale below. No charge past ±4 was tried, nor past ±2 in a cell that differs from the clean one only by an O atom or an added H. r²SCAN relaxed the likeliest forms, and any that were built by rule, with the charge +2, +1, 0, −1 or −2 when bare and +3, +2, +1, 0 or −1 with the passivant. In each charge that the bare defect or the passivated one held, it also relaxed any new form among the lowest two that another learned potential found from those forms and 32 or more distortions. For the bare and the passivated defect that search had two rounds, whose starts and forms are counted together, repeats included. The second had more and other distortions, and handed up to twice as many forms to r²SCAN. HSE06 relaxed the lowest of them, and further starts. Each charge's lowest state was then solved again with a free spin and a search for lower electronic states. A charge counts only if it stays at the defect, and its periodic images are removed by this study's own solution of Komsa and Pasquarello's model for layered dielectrics. The single points are only of the charges that HSE06 holds. So small a cell can't show a shallow level. A layer's band edges are calculated apart, in the same functional on a k-mesh, and lined up by the potential at its inner atoms. They are the bulk material's, and lack a thin layer's confinement, though a monolayer's are those of the lone sheet. A crystal's have r²SCAN's shift from spin–orbit coupling, which nothing else has, and a glass's lie in the tails of its bands. No energy has vibrations or temperature.", "known_errors": "Against 10 measured activation energies of H₂'s reaction with dangling bonds and of the H's loss, with zero-point terms, HSE06 was 0.35 eV off on average (16% of their size). That missed our marks, but beat predicting no change between like cases. The others' mean misses were: HISS 0.36 eV (17%), r²SCAN 0.39 eV (18%). At the Si and Ge of a channel, its barriers counted from H₂ in the gas were on average 0.33 eV too low (21%), and its energies to free an H atom 0.48 eV too high (18%). Some of the measured barriers count from H₂ dissolved in the oxide, which could move that first error by 0.1 eV (6%) either way. Those are all in Si, SiGe, SiC or SiO₂, and no other material's, passivant's or step's energy was checked. r²SCAN's anharmonic X–H stretches were on average 2.6% from 12 measured ones, some of them on free surfaces. That failed our check, as it did no better between like cases than predicting no change. Against 10 measured levels of dangling bonds at Si and SiC under SiO₂, HSE06 was 0.58 eV off on average (28% of the gap). That failed our check, as it did no better between like cases than predicting no change. On Si its +1/0 levels were on average 0.31 eV too low (28%), and its 0/−1 levels 0.13 eV too high (12%). On SiC those of a C adatom over a second-layer C, which may not be the measured centre, were 2.01 eV too high (62%). On the hollow site, which was tried afterwards, its +1/0 level was 0.43 eV too low (13%), and its 0/−1 level 0.92 eV too high (28%). Against 46 measured levels of main-group defects in bulk crystals, placed in the middle of such stacks' channels, HSE06 gave a value for 43, and was 0.13 eV off on average (7% of the gap). That missed our marks, but beat predicting no change between like cases. Against 24 measured levels of transition metals placed likewise, HSE06 was 0.18 eV off on average (13% of the gap). That passed our check. Against 9 measured levels in insulators, which are less surely assigned, HSE06 gave a value for 7, and was 0.54 eV off on average (8% of the insulator's calculated gap), mostly too low. That missed our marks, but beat predicting no change between like cases. Against 36 measured valence offsets at insulators, HSE06 was 0.73 eV off on average (36% of their size), mostly too low. That missed our marks, but beat predicting no change between like cases. HSE06's isotropic hyperfine couplings were a median of 22% from 9 measured ones. That missed our marks, but beat predicting no change between like cases. A 4×4 k-mesh moved r²SCAN's formation energies of seven defects by up to 0.03 eV (about 1%) in a stack on Si that is 12 Å wide, and a Si vacancy's by 0.18 eV (about 5%) in one of 11 Å. The search for forms had one round unless the method says two, and it can miss a lower one, above all in a glass. After one round, a harder search put some charge over 0.1 eV lower in r²SCAN in 18 of 70 random defects, by 0.55 eV on average (19% of those formation energies) and up to 1.3. After two, a third round did so in 8 of 50 others, by 0.47 eV on average (23% of those formation energies) and up to 1.0. A state with fewer than two unpaired electrons had our DFT code's light search for lower electronic states, and its standard one lowered none of 180 such states. In 139 defects, VASP's r²SCAN levels on the same structures differed by 0.02 eV on average (0.8% of the first layer's HSE06 gap). In 73 cases drawn at random, a wider search from another seed found a passivated form over 0.1 eV lower in r²SCAN for 21, by up to 3.44 eV (74% of its binding energy). In 69 cases, VASP's r²SCAN binding energy on the same structures differed by 0.03 eV on average (0.5%).", "notes": ["In HSE06's charge +1 and 0 the passivant isn't bonded to C284, as it is in the rest. A level between the two sorts moves the passivant, which may have a barrier.", "The lone interstitial: In HSE06's charge +1 it brings the new bonds Si106–H284 and C121–H284. In HSE06's charge −1 it brings the new bonds Si76–H284, Si81–H284, Si87–H284 and Si116–H284.", "The interstitial H that some binding energies count from isn't at the named place in every charge. In HSE06 its charge −1 lies 7.1 Å into the 4H-SiC."], "conventions": "Edges, levels and orbitals count from each functional's own valence edge of 4H-SiC, where that layer comes nearest to the bare defect, though a lone interstitial inside that layer counts from the edge at its own place. A built-in field makes that edge vary with depth, which moves any energy that changes the charge. A binding energy is what it takes to remove the passivant, and a reaction energy is negative where passivation gives energy off. An energy at an edge or at mid-gap has the Fermi level there in 4H-SiC, and each defect in its lowest held charge. Atoms keep their numbers in the clean stack, added ones follow those, and z runs across the layers. Each near atom is at its periodic image nearest the defect, so a bond may cross the cell's edge. An IAO charge is an atom's charge in our DFT code's intrinsic atomic orbitals.", "band_edges_eV": {"HSE06": {"4H-SiC": {"valence": 0.0, "conduction": 3.13}, "amorphous SiO₂": {"valence": -2.52, "conduction": 4.95}}, "HISS": {"4H-SiC": {"valence": 0.0, "conduction": 3.67}, "amorphous SiO₂": {"valence": -2.9, "conduction": 5.64}}, "TASK": {"4H-SiC": {"valence": 0.0, "conduction": 2.96}, "amorphous SiO₂": {"valence": -2.35, "conduction": 6.15}}, "r²SCAN": {"4H-SiC": {"valence": 0.0, "conduction": 2.6}, "amorphous SiO₂": {"valence": -2.09, "conduction": 4.27}}, "G₀W₀ from HSE06, in the bulk crystal, on HSE06's scale, with no like correction to the defect's levels": {"known_error": "G₀W₀'s edges aren't shown to be better than the hybrids'. It has no vertex terms or vibrations, its gap of Si is 1.41 eV, or 26% over the 1.12 measured at room temperature, and a start from r²SCAN made seven crystals' gaps 6 to 15% narrower.", "4H-SiC": {"valence": -0.68, "conduction": 3.01}}}, "binding_energy_eV": {"against a free H atom": {"with both in charge +1": {"HSE06": 3.83, "HISS": 3.84, "r²SCAN": 3.77}, "with both in charge 0": {"HSE06": 2.74, "HISS": 2.89, "r²SCAN": 2.92}, "with both in charge −1": {"HSE06": 3.5, "HISS": 3.55, "r²SCAN": 3.46}, "at the valence edge": {"HSE06": 3.83, "HISS": 3.84, "r²SCAN": 3.77}, "at mid-gap": {"HSE06": 2.77, "HISS": 2.89, "r²SCAN": 2.92}, "at the conduction edge": {"HSE06": 3.5, "HISS": 3.55, "r²SCAN": 3.46}}, "against interstitial H, as found at one place 4.9 Å into the 4H-SiC": {"at the valence edge, where HSE06 gives that the charge +1": {"HSE06": 2.17, "r²SCAN": 2.45}, "at mid-gap, where HSE06 gives that the charge +1": {"HSE06": 2.68, "r²SCAN": 2.9}, "at the conduction edge, where HSE06 gives that the charge −1": {"HSE06": 2.28, "r²SCAN": 2.31}}}, "reaction_energy_at_mid-gap_eV": {"exchanging atoms with H₂ molecules": {"HSE06": -0.5, "HISS": -0.63, "r²SCAN": -0.58}}, "effect on the gap of 4H-SiC": {"bare, it has a deep level in the gap; with the passivant, it has a deep level in the gap": ["HSE06", "HISS", "TASK", "r²SCAN"]}, "lowest_held_charges_as_the_Fermi_level_rises_through_that_gap": {"bare": {"HSE06": ["+1", "0", "−1"], "HISS": ["+1", "0", "−1"], "TASK": ["+1", "0", "−1"], "r²SCAN": ["+1", "0", "−1"]}, "passivated": {"HSE06": ["+1", "0", "−1"], "HISS": ["+1", "0", "−1"], "TASK": ["+1", "0", "−1"], "r²SCAN": ["+1", "0", "−1"]}}, "charge_transition_levels_eV": {"bare": {"+1/0": {"HSE06": 0.51, "HISS": 0.85, "TASK": 0.34, "r²SCAN": 0.33}, "0/−1": {"HSE06": 2.74, "HISS": 3.03, "TASK": 2.21, "r²SCAN": 2.13}}, "passivated": {"+1/0": {"HSE06": 1.59, "HISS": 1.8, "TASK": 1.3, "r²SCAN": 1.18}, "0/−1": {"HSE06": 1.98, "HISS": 2.36, "TASK": 1.65, "r²SCAN": 1.59}}}, "agreement_of_the_functionals": {"spread_of_the_binding_energy_at_mid-gap": "0.15 eV, or 5% of HSE06's binding energy", "all_give_the_reaction_with_the_elements_one_sign": true}, "bare_at_mid-gap_in_HSE06": [{"charge": "0", "net_spin_moment_mu_B": 0, "atoms": [{"atom": "C284", "bonds_angstrom": {"C131": 1.647, "C121": 1.653, "C122": 1.66, "C151": 1.809}, "bond_angles_degrees": [108.3, 109.1, 109.2, 109.4, 109.6, 111.2], "iao_charge": 0.1}], "new_bonds_angstrom": {"C121–C284": 1.65, "C122–C284": 1.66, "C131–C284": 1.65, "C151–C284": 1.81}, "largest_move_of_a_host_atom_angstrom": {"within 5 Å": 0.25, "beyond": 0.09}, "included_correction_for_periodic_images_eV": 0.0}], "passivated_in_HSE06": [{"charge": "+1", "net_spin_moment_mu_B": 0, "atoms": [{"atom": "C284", "bonds_angstrom": {"C122": 1.503, "C131": 1.522, "C121": 1.525}, "bond_angles_degrees": [119.1, 119.1, 119.9], "iao_charge": 0.19}, {"atom": "H285", "bonds_angstrom": {"C151": 1.105}, "iao_charge": 0.18}], "new_bonds_angstrom": {"C121–C284": 1.52, "C122–C284": 1.5, "C131–C284": 1.52, "C151–H285": 1.1}, "largest_move_of_a_host_atom_angstrom": {"within 5 Å": 0.4, "beyond": 0.14}, "localised_orbitals": [{"eV": 1.91, "spin": "both", "filling": 0.0, "share_on_the_near_atoms": 0.77, "largest_shares": {"C284": 0.33, "C122": 0.06}}], "included_correction_for_periodic_images_eV": 0.07, "near_atoms_angstrom": {"H285": [-0.01, 0.0, 0.89], "C284": [0.02, -0.02, -0.97], "C121": [-1.45, -0.43, -1.08], "C131": [1.1, -1.08, -1.04], "C122": [0.4, 1.43, -1.16], "C151": [0.0, 0.03, 2.0], "Si166": [-1.23, 1.46, 2.11], "Si167": [1.77, 0.5, 2.25], "Si172": [-0.44, -1.76, 2.3], "Si144": [-2.89, 0.77, -0.46], "Si139": [2.11, 2.14, -0.41], "Si150": [-2.07, -2.19, -0.42], "Si147": [2.94, -0.7, -0.42], "Si137": [-0.86, 2.87, -0.75], "C152": [-0.82, 2.87, 0.98], "Si116": [1.26, -1.23, -3.02], "Si106": [-1.68, -0.49, -3.04], "Si107": [0.44, 1.67, -3.08], "C91": [0.0, -0.03, -3.69]}}, {"charge": "0", "net_spin_moment_mu_B": 1, "atoms": [{"atom": "C284", "bonds_angstrom": {"C122": 1.563, "C121": 1.568, "C131": 1.568}, "bond_angles_degrees": [117.2, 118.0, 118.8], "iao_charge": -0.02}, {"atom": "H285", "bonds_angstrom": {"C151": 1.126}, "iao_charge": 0.19}], "new_bonds_angstrom": {"C121–C284": 1.57, "C122–C284": 1.56, "C131–C284": 1.57, "C151–H285": 1.13}, "largest_move_of_a_host_atom_angstrom": {"within 5 Å": 0.42, "beyond": 0.14}, "hirshfeld_spins": {"C284": 0.48}, "hyperfine_couplings_MHz": [{"atom": "C284", "isotope": "C-13", "isotropic": 147.0, "principal_values": [79.8, 79.8, 281.5]}, {"atom": "Si106", "isotope": "Si-29", "isotropic": -68.9, "principal_values": [-79.5, -63.9, -63.4]}, {"atom": "H285", "isotope": "H-1", "isotropic": -35.7, "principal_values": [-61.8, -61.7, 16.4]}, {"atom": "C151", "isotope": "C-13", "isotropic": 40.9, "principal_values": [32.0, 32.0, 58.6]}], "localised_orbitals": [{"eV": 1.26, "spin": "up", "filling": 1.0, "share_on_the_near_atoms": 0.8, "largest_shares": {"C284": 0.34, "C122": 0.06, "H285": 0.06, "C121": 0.05}}, {"eV": 3.31, "spin": "down", "filling": 0.0, "share_on_the_near_atoms": 0.59, "largest_shares": {"C284": 0.24, "H285": 0.06, "C151": 0.04}}], "included_correction_for_periodic_images_eV": 0.0}, {"charge": "−1", "net_spin_moment_mu_B": 0, "atoms": [{"atom": "C284", "bonds_angstrom": {"H285": 1.083, "C122": 1.617, "C121": 1.622, "C131": 1.623}, "bond_angles_degrees": [103.0, 103.5, 103.8, 113.9, 114.6, 115.8], "iao_charge": -0.12}, {"atom": "H285", "bonds_angstrom": {"C284": 1.083}, "iao_charge": 0.18}], "new_bonds_angstrom": {"C121–C284": 1.62, "C122–C284": 1.62, "C131–C284": 1.62, "C284–H285": 1.08}, "largest_move_of_a_host_atom_angstrom": {"within 5 Å": 0.64, "beyond": 0.21}, "localised_orbitals": [{"eV": 1.56, "spin": "both", "filling": 1.0, "share_on_the_near_atoms": 0.79, "largest_shares": {"C151": 0.45, "H285": 0.08}}], "included_correction_for_periodic_images_eV": 0.06}], "hydrogen's_vibrations_in_r²SCAN": {"charge": "+1", "stretches_with_only_that_bond's_atoms_moving_per_cm": [{"bond": "C151–H285", "length_angstrom": 1.108, "with_H": {"harmonic": 2847, "anharmonic_fundamental": 2670}, "with_D": {"harmonic": 2090, "anharmonic_fundamental": 1996}}], "harmonic_modes_of_its_H_with_all_other_atoms_held_per_cm": [874, 910, 2756], "their_zero_point_energy_eV": {"H": 0.281, "D": 0.199}}, "higher_forms_with_the_passivant": {"charge +1": {"r²SCAN": [{"eV_higher": 1.48, "net_spin_moment_mu_B": 0, "new_bonds_angstrom": {"C121–H285": 1.09, "C122–C284": 1.54, "C131–C284": 1.53, "C151–C284": 1.61}}]}, "charge 0": {"r²SCAN": [{"eV_higher": 0.11, "net_spin_moment_mu_B": 1, "new_bonds_angstrom": {"C121–C284": 1.63, "C122–C284": 1.62, "C131–C284": 1.63, "C284–H285": 1.12}}, {"eV_higher": 1.03, "net_spin_moment_mu_B": 1, "new_bonds_angstrom": {"C121–C284": 1.59, "C122–H285": 1.1, "C131–C284": 1.58, "C151–C284": 1.64}}, {"eV_higher": 1.21, "net_spin_moment_mu_B": 1, "new_bonds_angstrom": {"C121–H285": 1.1, "C122–C284": 1.59, "C131–C284": 1.58, "C151–C284": 1.66}}]}, "charge −1": {"r²SCAN": [{"eV_higher": 1.76, "net_spin_moment_mu_B": 0, "new_bonds_angstrom": {"C122–C284": 1.65, "C131–C284": 1.63, "C151–C284": 1.74, "C284–H285": 1.1}}]}}, "charges_tried_and_not_held_with_the_passivant": {"r²SCAN": {"+3": "a hole lay in the stack's own filled states, wholly or in part", "+2": "a hole lay in the stack's own filled states, wholly or in part"}}, "run_times": ["r²SCAN relaxation in our DFT code, 32 runs (283 to 284 atoms): 42 to 600 s each on 16 vCPUs (AMD EPYC, Intel Xeon).", "search of the defect's forms with the learned potential PET-MAD, 6 runs (283 to 284 atoms): 384 to 948 s each on 16 vCPUs (AMD EPYC, Intel Xeon).", "r²SCAN single point with a search for lower states in our DFT code, 9 runs (283 to 284 atoms): 96 to 910 s each on 16 vCPUs (AMD EPYC, Intel Xeon).", "r²SCAN rough single points on the proposed forms in our DFT code, 16 runs (283 to 284 atoms): 32 to 190 s each on 16 vCPUs (AMD EPYC, AMD EPYC 9755, Intel Xeon, Intel Xeon 6975P-C).", "relaxations with a learned potential, and not DFT, 20 runs (283 to 284 atoms): 5 to 15 s each on one shared H100.", "r²SCAN relaxation in our DFT code, 32 runs (283 to 284 atoms): 11 to 27 s each on one H100.", "r²SCAN single point with a search for lower states in our DFT code, 5 runs (283 to 284 atoms): 11 to 21 s each on one H100.", "HSE06 relaxation in our DFT code, 6 runs (283 to 284 atoms): 188 to 584 s each on 16 vCPUs (AMD EPYC).", "HSE06 single point with a search for lower states in our DFT code, 8 runs (283 to 284 atoms): 30 to 35 s each on one H100.", "HSE06 relaxation in our DFT code, 11 runs (283 to 284 atoms): 15 to 36 s each on one H100.", "HISS single point with a search for lower states in our DFT code, 6 runs (283 to 284 atoms): 46 to 51 s each on one H100.", "HISS single point with a search for lower states in our DFT code (283 atoms): 56 s on one H200.", "TASK single point with a search for lower states in our DFT code, 6 runs (283 to 284 atoms): 11 to 21 s each on one H100.", "TASK single point with a search for lower states in our DFT code (283 atoms): 86 s on 16 vCPUs (AMD EPYC).", "r²SCAN displacements of hydrogen in our DFT code (284 atoms): 526 s on 16 vCPUs (AMD EPYC 9755).", "HSE06 relaxation in our DFT code (284 atoms): 21 s on one H200.", "HSE06 single point with a search for lower states in our DFT code, 2 runs (284 atoms): 29 to 39 s each on one H200."]}